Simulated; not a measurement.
{"formula": "SrFeF4", "space_group": "I4/mcm", "property": "electronic permittivity and Born charges", "method": {"name": "HSE06 perturbation theory, with the ions held, on the structure from r²SCAN+U (U = 2.5 eV on Fe), in its magnetic order", "program": "dft", "known_error": "In our tests of HSE06 on 15 magnetic insulators, beside four in which it gave no value or didn't finish, the electronic permittivity was typically 6% from the measured one, and no crystal's mean error was much over 10%, except in two compounds of Eu, whose values were 20 and 51% too high."}, "notes": ["The indices and the reflectance, at normal incidence, hold well below the gap and above the vibrations, and the polarisability is by Clausius and Mossotti's relation. A single permittivity is a mean over directions, and the single index and the reflectance follow from the mean electronic permittivity. The principal indices are listed lowest first, and the birefringence is their spread.", "Tensors have x along a and y in the plane of a and b, and a Born tensor is that of the atom at its site's listed position, with a row for each direction of the field.", "The structure's stability wasn't tested in HSE06.", "The remaining notes are on the crystal's structure and ground state.", "In our tests on five chlorides and bromides, the gap in r²SCAN with a U was up to 1.5 eV too narrow. We have tested no fluoride, whose gap may be several eV too narrow.", "r²SCAN+U can choose the wrong magnetic order, or give one to a crystal that really has none."], "caution": "The crystal's structure or ground state is in some doubt; see the notes after the results.", "values": {"electronic_permittivity": 2.23, "refractive_index": 1.49, "principal_refractive_indices": [1.484, 1.496, 1.496], "birefringence": 0.012, "reflectance_below_the_gap": 0.039, "electronic_polarisability_Å3_per_formula_unit": 6.13, "electronic_permittivity_tensor": [[2.24, 0, 0], [0, 2.24, 0], [0, 0, 2.2]], "born_charges_e": [{"site": "Sr", "mean": 2.45, "tensor": [[2.49, 0, 0], [0, 2.49, 0], [0, 0, 2.36]]}, {"site": "Fe", "mean": 2.23, "tensor": [[2.08, 0.48, 0], [0.48, 2.08, 0], [0, 0, 2.53]]}, {"site": "F", "mean": -1.17, "tensor": [[-1.14, -0.07, -0.21], [-0.07, -1.14, -0.21], [-0.23, -0.23, -1.22]]}]}, "structure": {"cell": {"a": 5.697, "c": 10.898}, "sites": [["Sr", "4a", 0, 0, 0.25], ["Fe", "4d", 0, 0.5, 0], ["F", "16l", 0.1767, 0.6767, 0.1261]], "relaxed_in": "r²SCAN+U (U = 2.5 eV on Fe)", "starting_structure": "a calculated one from the Alexandria database"}, "ground_state": {"method": "r²SCAN+U", "program": "dft", "energy_above_hull_meV_per_atom": 58, "magnetic_order": "antiferromagnetic", "kind_of_order_is_decided_in_this_method": false}, "notes_on_the_results": {"notes": ["The remaining notes are on the crystal's structure and ground state.", "Another structure of this formula, one built by analogy with a form of BaFeF₄, in space group Cmc2_1, lies 24 meV per atom below the crystal.", "The magnetic order is undecided, since the lowest states are too close to rank with confidence."]}, "run_times": {"this_property": ["HSE06 single point (24 atoms, 8 k-points, spin-polarised): 9.8 min on 16 vCPUs (Intel Xeon).", "HSE06 DFPT permittivity and Born charges with their ground state (24 atoms, 8 k-points, further k-points of its own for the field's response, spin-polarised): 2.4 min on 32 vCPUs (Intel Xeon).", "Together these used 3.9 vCPU-hours."]}}